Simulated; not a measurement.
{"title": "Cl* + H* → HCl(g), at neighbouring atoms of two dimers in one row (Si–Cl and Si–H) on otherwise H-covered Si(001)-2×1, with one Ga atom as the first atom's partner in its dimer", "sort": "recombinative desorption", "process": "epitaxy on Si from the vapour, or its doping, pretreatment or contamination", "equation": "Cl* + H* → HCl(g)", "surface": "H-covered Si(001)-2×1, with one Ga atom as the first atom's partner in its dimer: rows of dimers, eight to a cell. Each dangling bond bears H, except on Ga and at the reacting site. The site is neighbouring atoms of two dimers in one row (Si and Si), of which the first bears Cl and the second H. In the equation, * marks a group on the surface.", "series": [{"series": "recombinative desorption, as a guest atom changes (reaction: Cl* + H* → HCl(g); crystal: Si; face: (001)-2×1; cover of the other sites: H; at neighbouring atoms of two dimers in one row (Si–Cl and Si–H))", "what_changes": "a guest atom", "here": "with one Ga atom as the first atom's partner in its dimer"}, {"series": "recombinative desorption, as the reaction changes (crystal: Si; face: (001)-2×1; cover of the other sites: H; site: neighbouring atoms of two dimers in one row; a guest atom: with one Ga atom as the first atom's partner in its dimer)", "what_changes": "the reaction", "here": "Cl* + H* → HCl(g), at neighbouring atoms of two dimers in one row (Si–Cl and Si–H)"}, {"series": "recombinative desorption, as the cover of the other sites changes (reaction: Cl* + H* → HCl(g); crystal: Si; face: (001)-2×1; a guest atom: with one Ga atom as the first atom's partner in its dimer; at neighbouring atoms of two dimers in one row (Si–Cl and Si–H))", "what_changes": "the cover of the other sites", "here": "H"}, {"series": "recombinative desorption, as the crystal changes (reaction: Cl* + H* → HCl(g); face: (001)-2×1; cover of the other sites: H; site: neighbouring atoms of two dimers in one row; a guest atom: with one Ga atom as the first atom's partner in its dimer)", "what_changes": "the crystal", "here": "Si, at neighbouring atoms of two dimers in one row (Si–Cl and Si–H)"}], "method": {"slab": "The slab has 7 atomic layers, and was built at the bulk's r²SCAN+rVV10 lattice constants. Its lowest two layers are held, as is the underside's ending of H. The top's reconstruction and cover were chosen, and weren't tested against others. For this record DFT relaxed all but the 64 held atoms of the slab's 159 (GaSi₁₁₁H₄₆Cl), in a periodic cell of 15.37 by 15.37 Å at 90° (2.36 nm²) that is 25 Å high.", "dft": "Plane-wave PAW DFT in our DFT code, with a cutoff of 510 eV (around which the plane waves fade out), the single k-point (0.25, 0.25), Gaussian smearing of 0.02 eV and a dipole correction. Each gas is one molecule in a box, at the same cutoff. Structures were converged on r²SCAN+rVV10's own forces, to 0.03 eV/Å unless a doubt says otherwise, by our optimiser, in which a learned potential only chooses the next point. Each energy is then a single point with a search for lower electronic states, magnetic ones included. The values in HSE06-D3(BJ), rev-vdW-DF2 and RPBE are such single points on r²SCAN+rVV10's structures, and not those methods' own minima or saddles. RPBE has no dispersion term, so can put a state that dispersion binds, as it does a large adsorbed molecule, far too high.", "search": "Paths were searched with the potential PET-MAD (PET-MAD-S 1.6, learned from r²SCAN without spin), with D3(BJ) added. From 1 choice of reacting atoms it relaxed 283 poses with the bonds half made, tried to climb from 1 of them to saddles, and drove the bonds from 30 other starts, and found 30 paths, repeats included. 2 of the lowest paths were then tried in DFT. The record gives one that runs downhill from the gas if there is one, and otherwise the lowest, preferring those without side reactions. Each saddle has a negative curvature in DFT, and was followed down on both sides. A lower path, or another reaction altogether, may exist.", "zero_point_terms": "They are harmonic, from the vibrations of 10 atoms at and around the reacting bonds, with all the others held. Each is for r²SCAN+rVV10's own states, and needn't suit a method whose value is between others."}, "known_errors": ["This sort of step missed our check against measurements. Against 6 measured barriers to the desorption of H₂ from Si, Ge and diamond, and of HCl and HBr from Ge, with zero-point terms added and the lowest of our mechanisms for each, r²SCAN+rVV10 was off by 0.33 eV on average (15% of their mean size), and too high in 4. On the same structures the error was 0.34 eV (15%) in HSE06-D3(BJ), 0.43 eV (19%) in rev-vdW-DF2, 0.49 eV (21%) in RPBE. Of 8 differences over 0.3 eV between those cases, r²SCAN+rVV10 had the right sign in 8, and was off by 0.63 eV (39%) on average. Most of the references rest on desorption peaks with an assumed prefactor, and are uncertain by about 15%. The largest misses, on diamond, are each for one mechanism. ", "In 94 random steps of this kind, a second search with two to four times the tries found a path more than 0.1 eV lower, or one with no barrier, in 6, where barriers averaged 1.0 eV. Six slower ones hadn't ended, and neither search can find a mechanism that wasn't among its routes.", "On our structures, mostly of non-metals, VASP's single points repeated 133 of r²SCAN+rVV10's barriers to 0.008 eV on average (1% of their mean size), and 159 reaction energies to 0.012 eV (1%). A finer k-mesh moved such values by under 0.01 eV on average (under 1%), and by 0.17 eV at most.", "Energies are electronic ones, extrapolated to no smearing, with no zero-point, thermal or entropy terms and no spin–orbit coupling. They hold for this slab and coverage, and the slab's size wasn't varied for this case."], "doubts": ["Some of these results are doubtful; see the notes after them."], "reacting_bonds": {"site_and_mechanism": "the two groups join and leave", "bonds_to_form": ["Cl159–H158"], "bonds_to_break": ["Si15–H158"], "bonds_free_to_break_or_stay": ["Si11–Cl159"]}, "outcome": "One saddle was found on the path. The path's largest rise is from the surface before the step to the products apart.", "values": [{"quantity": "barrier", "definition": "The energy of the saddle less that of the surface before the step.", "eV": {"r²SCAN+rVV10": 2.96, "HSE06-D3(BJ)": 2.94, "rev-vdW-DF2": 2.7, "RPBE": 2.67}, "agreement": "The slab's 3 methods with dispersion span 0.26 eV, or 9% of r²SCAN+rVV10's value.", "zero_point_term_to_add_eV": {"r²SCAN+rVV10": -0.09}}, {"quantity": "reverse barrier", "definition": "The energy of the saddle less that of the path's end.", "eV": {"r²SCAN+rVV10": 0.12, "HSE06-D3(BJ)": 0.15, "rev-vdW-DF2": -0.04, "RPBE": -0.03}, "agreement": "The slab's 3 methods with dispersion disagree on the sign, and span 0.19 eV, or 158% of r²SCAN+rVV10's value.", "zero_point_term_to_add_eV": {"r²SCAN+rVV10": -0.03}}, {"quantity": "largest rise", "definition": "Each method's own largest rise from one state to a later one, between the reactants and the products, among the states that it calculated. In r²SCAN+rVV10 it's from the surface before the step to the products apart.", "eV": {"r²SCAN+rVV10": 3.09, "HSE06-D3(BJ)": 3.09, "rev-vdW-DF2": 3.01, "RPBE": 2.71}, "agreement": "The slab's 3 methods with dispersion span 0.08 eV, or 3% of r²SCAN+rVV10's value.", "zero_point_term_to_add_eV": {"r²SCAN+rVV10": -0.08}}, {"quantity": "reaction energy", "definition": "The energy of the products apart less that of the surface before the step. It's negative where the step releases energy. The surface after is the lowest of 3 relaxed forms.", "eV": {"r²SCAN+rVV10": 3.09, "HSE06-D3(BJ)": 3.09, "rev-vdW-DF2": 3.01, "RPBE": 2.68}, "agreement": "The slab's 3 methods with dispersion agree on the sign, and span 0.08 eV, or 3% of r²SCAN+rVV10's value. RPBE, without dispersion, has the same sign as r²SCAN+rVV10.", "zero_point_term_to_add_eV": {"r²SCAN+rVV10": -0.08}}, {"quantity": "reaction energy before anything leaves", "definition": "The energy of the path's end less that of the surface before the step.", "eV": {"r²SCAN+rVV10": 2.84, "HSE06-D3(BJ)": 2.79, "rev-vdW-DF2": 2.74, "RPBE": 2.71}, "agreement": "The slab's 3 methods with dispersion agree on the sign, and span 0.10 eV, or 4% of r²SCAN+rVV10's value. RPBE, without dispersion, has the same sign as r²SCAN+rVV10.", "zero_point_term_to_add_eV": {"r²SCAN+rVV10": -0.06}}, {"quantity": "desorption energy of what leaves", "definition": "The energy of the products apart less that of the path's end. It includes the surface's relaxation afterwards, and no barrier to it was searched for.", "eV": {"r²SCAN+rVV10": 0.25, "HSE06-D3(BJ)": 0.3, "rev-vdW-DF2": 0.27, "RPBE": -0.02}, "agreement": "The slab's 3 methods with dispersion agree on the sign, and span 0.05 eV, or 20% of r²SCAN+rVV10's value.", "zero_point_term_to_add_eV": {"r²SCAN+rVV10": -0.02}}], "rate_constants": {"about": "log₁₀ of rates in s⁻¹ over one saddle at one site, by harmonic transition-state theory. Each takes its method's energies, and r²SCAN+rVV10's quantum vibrations of the atoms that the zero-point terms cover, with those under 50 cm⁻¹ raised to that. The spread is that of the methods with dispersion. It isn't the whole error, since tunnelling, other paths, anharmonic motion and the other atoms' entropy are left out. None is given where a barrier is too low for the theory, or from a molecule that the method binds by under 3kT. They haven't been checked against measurements, and aren't rates of growth or etching.", "tables": [{"of": "From the surface before the step over the saddle. The products lie above this saddle, so the whole step can be far slower.", "rates": [{"celsius": 400, "log10_per_second": {"r²SCAN+rVV10": -8.0, "HSE06-D3(BJ)": -7.8, "rev-vdW-DF2": -6.0, "RPBE": -5.8}, "spread_in_decades": 2.0}, {"celsius": 600, "log10_per_second": {"r²SCAN+rVV10": -3.0, "HSE06-D3(BJ)": -2.8, "rev-vdW-DF2": -1.5, "RPBE": -1.3}, "spread_in_decades": 1.5}, {"celsius": 800, "log10_per_second": {"r²SCAN+rVV10": 0.2, "HSE06-D3(BJ)": 0.3, "rev-vdW-DF2": 1.4, "RPBE": 1.5}, "spread_in_decades": 1.2}, {"celsius": 1000, "log10_per_second": {"r²SCAN+rVV10": 2.4, "HSE06-D3(BJ)": 2.4, "rev-vdW-DF2": 3.4, "RPBE": 3.5}, "spread_in_decades": 1.0}]}, {"of": "Backwards from the path's end over the saddle. The molecule can desorb instead, so this doesn't rank gases by how readily they react.", "rates": [{"celsius": 400, "log10_per_second": {"r²SCAN+rVV10": 11.6, "HSE06-D3(BJ)": 11.3, "rev-vdW-DF2": null, "RPBE": null}}, {"celsius": 600, "log10_per_second": {"r²SCAN+rVV10": 11.7, "HSE06-D3(BJ)": 11.5, "rev-vdW-DF2": null, "RPBE": null}}]}]}, "states": {"about": "All of these are r²SCAN+rVV10's, unless a key names another method. An atom's number is its place in the cell, and a bonded neighbour is any atom within about 1.3 times the sum of the covalent radii, which at a saddle can be a mere contact. Energies count from the surface before the step, with any arriving gas far away. An imaginary wavenumber is from DFT's curvature along a direction that the optimiser's model gave, so its size is a lower limit. Stiff vibrations are the harmonic ones above 1300 cm⁻¹, of the atoms around the reacting bonds alone. Bader's charges are left out where their basins were doubtful, and on a slab with covalent bonds between like atoms, where their signs can mislead. Löwdin's are on another scale, and are too positive by the electrons that their orbitals miss, as their mean shows. Atoms' moments are Hirshfeld's. A slab's gap and edges are those of the whole thin slab at its k-points, surface states and underside included, so they aren't the material's own. Those points omit Γ, so they can overstate even the slab's gap, and serve only to compare states. Where a molecule has no bound empty level, its LUMO is a state of its box. The dipole is the whole cell's, and is positive where its positive end is on top.", "in_order": [{"state": "the surface before the step", "is": "a minimum", "energy_eV": 0.0, "lengths_Å": {"Cl159–H158": 3.92, "Si15–H158": 1.49, "Si11–Cl159": 2.08}, "stiff_vibrations_per_cm": [2158, 2165], "bonded_neighbours_Å": {"Si11": "Cl159 2.08, Si27 2.34, Si23 2.34, Ga12 2.44", "Si15": "H158 1.49, Si31 2.36, Si27 2.36, Si16 2.41", "H158": "Si15 1.49", "Cl159": "Si11 2.08"}, "loewdin_charges_e": {"Si11": 0.35, "Si15": 0.15, "H158": -0.04, "Cl159": -0.24, "mean of all atoms": 0.04}, "gap_eV": {"r²SCAN+rVV10": 1.71, "HSE06-D3(BJ)": 2.16}, "band_edges_from_the_vacuum_eV": {"r²SCAN+rVV10": {"highest_filled": -5.37, "lowest_empty": -3.66}, "HSE06-D3(BJ)": {"highest_filled": -5.61, "lowest_empty": -3.44}}, "dipole_e_Å": 0.14}, {"state": "the path's start", "is": "a minimum", "energy_eV": 0.0, "lengths_Å": {"Cl159–H158": 3.92, "Si15–H158": 1.49, "Si11–Cl159": 2.08}}, {"state": "the saddle", "is": "a saddle", "energy_eV": 2.96, "lengths_Å": {"Cl159–H158": 1.37, "Si15–H158": 2.16, "Si11–Cl159": 3.24}, "angles_deg": {"Si15–H158–Cl159": 165, "Si11–Cl159–H158": 78}, "imaginary_wavenumber_per_cm": 149, "stiff_vibrations_per_cm": [1589, 2158], "bonded_neighbours_Å": {"Si11": "Si27 2.30, Si23 2.33, Ga12 2.41", "Si15": "Si27 2.35, Si31 2.36, Si16 2.42", "H158": "Cl159 1.37", "Cl159": "H158 1.37"}, "loewdin_charges_e": {"Si11": 0.13, "Si15": -0.1, "H158": 0.19, "Cl159": -0.23, "mean of all atoms": 0.04}, "moments_muB": {"cell": 0.0, "Si11": -0.27, "Si15": 0.21}, "gap_eV": {"r²SCAN+rVV10": 0.52, "HSE06-D3(BJ)": 0.74}, "dipole_e_Å": 0.0}, {"state": "the path's end", "is": "a minimum", "energy_eV": 2.84, "lengths_Å": {"Cl159–H158": 1.32, "Si15–H158": 2.37, "Si11–Cl159": 3.82}, "stiff_vibrations_per_cm": [2162, 2393], "bonded_neighbours_Å": {"Si11": "Si27 2.33, Si23 2.34, Ga12 2.41", "Si15": "Si31 2.34, Si27 2.35, Si16 2.40", "H158": "Cl159 1.32", "Cl159": "H158 1.32"}, "loewdin_charges_e": {"Si11": 0.03, "Si15": 0.0, "H158": 0.21, "Cl159": -0.21, "mean of all atoms": 0.04}, "moments_muB": {"cell": 0.0, "Si11": -0.54, "Si15": 0.46}, "gap_eV": {"r²SCAN+rVV10": 1.08, "HSE06-D3(BJ)": 1.39}, "dipole_e_Å": 0.08}, {"state": "the surface after the step", "is": "a minimum", "stiff_vibrations_per_cm": [2159], "bonded_neighbours_Å": {"Si11": "Si27 2.33, Si23 2.34, Ga12 2.42", "Si15": "Si31 2.34, Si27 2.34, Si16 2.40"}, "loewdin_charges_e": {"Si11": 0.01, "Si15": 0.03, "mean of all atoms": 0.04}, "moments_muB": {"cell": 0.0, "Si15": 0.57, "Si11": -0.56}, "gap_eV": {"r²SCAN+rVV10": 1.06, "HSE06-D3(BJ)": 1.37}, "band_edges_from_the_vacuum_eV": {"r²SCAN+rVV10": {"highest_filled": -5.09, "lowest_empty": -4.03}, "HSE06-D3(BJ)": {"highest_filled": -5.24, "lowest_empty": -3.88}}, "dipole_e_Å": 0.25}, {"state": "the leaving gas", "is": "a molecule of HCl", "lengths_Å": {"Cl159–H158": 1.28}, "stiff_vibrations_per_cm": [2971], "bonded_neighbours_Å": {"H158": "Cl159 1.28", "Cl159": "H158 1.28"}, "loewdin_charges_e": {"H158": 0.28, "Cl159": -0.19, "mean of all atoms": 0.05}, "homo_lumo_gap_eV": {"r²SCAN+rVV10": 7.77, "HSE06-D3(BJ)": 8.29}}]}, "structures": {"about": "Positions in Å of the reacting groups and the atoms that hold them, with the vacuum along +z. The slab is periodic in its plane, so two bonded atoms may be printed a cell apart. The minima and saddles are r²SCAN+rVV10's.", "the path's start": "Si11 8.25 7.69 15.00; Ga12 10.68 7.69 14.74; Si15 8.39 11.54 14.99; Si16 10.80 11.58 15.00; Si23 7.76 5.75 13.77; Si27 7.76 9.62 13.77; Si31 7.79 13.45 13.76; H158 7.85 11.54 16.38; Cl159 7.41 7.69 16.90", "the saddle": "Si11 8.34 7.74 14.82; Ga12 10.75 7.71 14.70; Si15 8.36 11.53 15.06; Si16 10.77 11.59 15.01; Si23 7.74 5.74 13.77; Si27 7.73 9.69 13.76; Si31 7.79 13.43 13.78; H158 7.76 10.29 16.72; Cl159 7.53 9.24 17.57", "the path's end": "Si11 8.28 7.68 15.00; Ga12 10.68 7.69 14.72; Si15 8.42 11.53 14.89; Si16 10.81 11.59 14.99; Si23 7.76 5.75 13.77; Si27 7.74 9.58 13.78; Si31 7.78 13.47 13.75; H158 7.05 10.59 16.58; Cl159 6.21 9.90 17.32"}, "notes_on_the_results": {"doubts": ["Another proposed path, which might be lower, came to nothing in DFT. The path has a hump, at which no saddle was found."]}, "run_times": ["relaxations with the learned potential PET-MAD and D3(BJ) (159 atoms): 48 s on 8 vCPUs (AMD EPYC).", "search for the step's paths with the learned potential PET-MAD and D3(BJ), 2 runs (159 atoms): 1,827 to 2,449 s each on 16 vCPUs (AMD EPYC).", "r²SCAN+rVV10 relaxation in our DFT code, with the learned potential PET-MAD choosing the steps, 5 runs (157 to 159 atoms): 51 to 781 s each on 16 vCPUs (AMD EPYC).", "r²SCAN+rVV10 single point in our DFT code, with a search for lower electronic states, 9 runs (157 to 159 atoms): 140 to 878 s each on 16 vCPUs (AMD EPYC, Intel Xeon).", "r²SCAN+rVV10 search for saddles and their ends in our DFT code, with the learned potential PET-MAD choosing the steps, 2 runs (159 atoms): 6,331 to 16,331 s each on 16 vCPUs (AMD EPYC).", "search for the lowest product with the learned potential PET-MAD and D3(BJ) (159 atoms): 86 s on 16 vCPUs (Intel Xeon).", "r²SCAN+rVV10 relaxation of a molecule in our DFT code, with the learned potential PET-MAD choosing the steps, 2 runs (2 atoms): 12 to 29 s each on 8 vCPUs (AMD EPYC, Intel Xeon).", "r²SCAN+rVV10 single point of a molecule in our DFT code, with a search for lower electronic states, 2 runs (2 atoms): 14 to 32 s each on 8 vCPUs (AMD EPYC, Intel Xeon).", "rev-vdW-DF2 single point of a molecule in our DFT code, with a search for lower electronic states, 2 runs (2 atoms): 10 to 111 s each on 8 vCPUs (AMD EPYC, Intel Xeon).", "RPBE single point of a molecule in our DFT code, with a search for lower electronic states, 2 runs (2 atoms): 6 to 48 s each on 8 vCPUs (AMD EPYC, Intel Xeon).", "HSE06-D3(BJ) single point of a molecule in our DFT code, with a search for lower electronic states, 2 runs (2 atoms): 10 to 105 s each on 8 vCPUs (AMD EPYC, Intel Xeon).", "rev-vdW-DF2 single point in our DFT code, with a search for lower electronic states, 2 runs (157 to 159 atoms): 66 to 129 s each on 16 vCPUs (AMD EPYC).", "RPBE single point in our DFT code, with a search for lower electronic states, 2 runs (157 to 159 atoms): 45 to 162 s each on 16 vCPUs (AMD EPYC).", "HSE06-D3(BJ) single point in our DFT code, with a search for lower electronic states, 2 runs (157 to 159 atoms): 19 to 20 s each on one H200.", "r²SCAN+rVV10 force constants by finite differences in our DFT code, 5 runs (157 to 159 atoms): 878 to 3,269 s each on 16 vCPUs (AMD EPYC).", "r²SCAN+rVV10 force constants by finite differences in our DFT code, 2 runs (2 atoms): 19 to 229 s each on 8 vCPUs (AMD EPYC, Intel Xeon).", "rev-vdW-DF2 single points on 3 structures in our DFT code, with a search for lower electronic states (159 atoms): 1,131 s on 16 vCPUs (Intel Xeon).", "RPBE single points on 3 structures in our DFT code, with a search for lower electronic states (159 atoms): 959 s on 16 vCPUs (Intel Xeon).", "HSE06-D3(BJ) single points on 3 structures in our DFT code, with a search for lower electronic states (159 atoms): 4,114 s on 16 vCPUs (Intel Xeon 6975P-C)."]}